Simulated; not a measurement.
{"formula": "Sc2AgZn2", "space_group": "P4/mbm", "property": "relaxed structure and formation energy", "method": {"name": "r²SCAN", "program": "dft", "known_error": "On alloys and other crystals with few anions or none in our tests, it missed measured formation enthalpies by 0.05 eV per atom and volumes by 1.5% on average. Its competing phases and elements may have used any of our builds. Put on one zero, their energies agreed within 0.13 meV per atom in nine of ten, but about one magnetic run in fifty ended in another state."}, "notes": ["A learned potential took the relaxation's first steps, and DFT finished it. No distortion of lower symmetry was looked for, except any that an order of spins or orbitals brings, so the crystal may be unstable against one.", "The hull is built from a list of measured and predicted phases of these elements, in the same method. Most of those were relaxed by a learned potential and then loosely by DFT, which in a few left the potential's cell as it was.", "In our tests the cohesive energies of 22 transition metals missed by 0.4 eV per atom on average, and a compound carries its elements' errors in proportion.", "The states at the Fermi level are averaged over about 0.1 eV.", "The formation energy is relative to hcp Sc (ferromagnetic in r²SCAN, unlike the real metal; the moments lower that metal by about 40 meV per Sc atom), fcc Ag and hcp Zn.", "Our list of phases has no other structure of this formula, so none was compared."], "structure": {"cell": {"a": 7.049, "c": 3.724}, "sites": [["Sc", "4g", 0.1686, 0.6686, 0], ["Ag", "2b", 0, 0, 0.5], ["Zn", "4h", 0.3711, 0.8711, 0.5]], "relaxed_in": "r²SCAN", "before_relaxation": {"source": "a calculated one from the Alexandria database", "space_group": "P4/mbm", "cell": {"a": 7.077, "c": 3.776}, "sites": [["Sc", "4g", 0.1679, 0.6679, 0], ["Ag", "2b", 0, 0, 0.5], ["Zn", "4h", 0.3703, 0.8703, 0.5]]}}, "values": {"formation_energy_eV_per_atom": -0.305, "energy_above_hull_meV_per_atom": 68, "cohesive_energy_eV_per_atom": 3.08, "band_gap_eV": 0.0, "states_at_fermi_level_per_eV_per_atom": 0.78, "unenhanced_sommerfeld_coefficient_mJ_per_K2_per_mol_of_atoms": 1.83, "density_g_per_cm3": 5.9, "volume_Å3_per_atom": 18.5, "magnetic_order": "none", "dimensions_of_bonding": 3, "is_polar": false, "nearest_neighbours_Å": {"Zn–Zn": 2.57, "Sc–Zn": 2.75, "Ag–Zn": 2.77}, "neighbours": {"Sc": "6 Zn (2 at 2.75 and 4 at 2.82 Å), 4 Ag at 3.22 Å and 1 Sc at 3.36 Å", "Ag": "4 Zn at 2.77 Å and 8 Sc at 3.22 Å [distorted cuboctahedron]", "Zn": "1 Zn at 2.57 Å, 6 Sc (2 at 2.75 and 4 at 2.82 Å) and 2 Ag at 2.77 Å"}, "shortest_distances_of_other_pairs_Å": {"Ag–Ag": 3.72}, "lowest_mixture_of_other_formulas": [{"formula": "ScZn", "space_group": "Pm-3m", "share_of_atoms": 0.4, "formation_energy_eV_per_atom": -0.407, "structure_is_from": "the Materials Project"}, {"formula": "ScAg2", "space_group": "I4/mmm", "share_of_atoms": 0.3, "formation_energy_eV_per_atom": -0.292, "structure_is_from": "the Materials Project"}, {"formula": "ScZn2", "space_group": "P6/mmm", "share_of_atoms": 0.3, "formation_energy_eV_per_atom": -0.407, "structure_is_by_analogy": true}], "energy_above_that_mixture_meV_per_atom": 68}, "notes_on_the_results": {"notes": ["No lower state came from starting with parallel or opposed spins."]}, "run_times": {"relaxation_and_ground_state": ["The learned potential PET-MAD, first guess at the structure, which DFT may not use (10 atoms): 16 s on 4 vCPUs (AMD EPYC).", "r²SCAN single point, 11 runs (10 atoms): from 9 s (180 k-points, light settings) to 30 s (180 k-points, spin-polarised, light settings) on 4 vCPUs (AMD EPYC), summing to 3.0 min.", "r²SCAN single point, 6 runs (20 atoms, 96 k-points, spin-polarised, light settings): 10 to 17 s each on 16 vCPUs (AMD EPYC), summing to 80 s.", "r²SCAN relaxation (10 atoms, 192 k-points, 5 steps): 22 s on 4 vCPUs (AMD EPYC).", "r²SCAN relaxation (10 atoms, 450 k-points, 5 steps): 14 s on 16 vCPUs (AMD EPYC).", "r²SCAN single point with band energies (10 atoms, 224 k-points, bands at 138 k-points): 10 s on 16 vCPUs (AMD EPYC).", "Together these used 42 vCPU-minutes."]}}